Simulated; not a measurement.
{"formula": "LaAg2SnGe", "space_group": "I4mm", "property": "electric field gradients and quadrupole couplings", "method": {"name": "r²SCAN", "program": "dft", "known_error": "In our tests on 74 crystals, 83 quadrupole couplings of various elements lay typically 10% from the measured ones, and within 25% four times in five, though small ones can be far off."}, "notes": ["The gradients are for atoms at rest. Vzz is the tensor's principal value of largest size. A coupling is the size of eQVzz/h, for the isotope's tabulated quadrupole moment Q (Stone, IAEA, INDC(NDS)-0833, 2021).", "Spin–orbit coupling is left out, which can move the gradients at and beside Sn. In our tests it moved some heavy elements' by next to nothing, and Bi's in Bi₂Se₃ by over half."], "caution": "Some of these results are doubtful; see the notes after them.", "values": {"sites": {"La": {"Vzz_1e21_V_per_m2": 3.75, "asymmetry": 0.0, "Vzz_axis": "along c", "isotope": "139La", "quadrupole_coupling_size_MHz": 18.7, "highest_NQR_line_MHz": 4.0}, "Ag": {"Vzz_1e21_V_per_m2": -3.33, "asymmetry": 0.64}, "Sn": {"Vzz_1e21_V_per_m2": 8.3, "asymmetry": 0.0}, "Ge": {"Vzz_1e21_V_per_m2": 7.1, "asymmetry": 0.0, "isotope": "73Ge", "quadrupole_coupling_size_MHz": 33.7, "highest_NQR_line_MHz": 5.61}}}, "structure": {"cell": {"a": 4.464, "c": 11.438}, "sites": [["La", "2a", 0, 0, 0], ["Ag", "4b", 0, 0.5, 0.2339], ["Sn", "2a", 0, 0, 0.3779], ["Ge", "2a", 0, 0, 0.608]], "relaxed_in": "r²SCAN", "starting_structure": "a calculated one from the Open Quantum Materials Database"}, "ground_state": {"method": "r²SCAN", "program": "dft", "energy_above_hull_meV_per_atom": 11, "magnetic_order": "none"}, "notes_on_the_results": {"notes": ["At Ag, Sn and Ge, a coarser mesh of k-points may change the gradient by up to a quarter, or by 0.04 × 10²¹ V/m² where it is small."]}, "run_times": {"this_property": ["r²SCAN single point with electric field gradients (5 atoms, 3,888 k-points): 19 s on 16 vCPUs (AMD EPYC).", "r²SCAN single point with electric field gradients (5 atoms, 1,600 k-points): 30 s on 4 vCPUs (AMD EPYC).", "Together these used 7.1 vCPU-minutes."]}}